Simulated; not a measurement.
{"property": "formation energy and charge levels of a defect in a 2D semiconductor or insulator", "host": "monolayer h-BN (honeycomb)", "formula": "BN", "defect": "B on a site of N", "symbol": "B_N", "series": ["Atoms on a site of N, in monolayer h-BN, with what is put in changing", "Monolayers with B on the site of an anion, with the host changing"], "method": "Plane-wave PAW DFT in our DFT code, on a free-standing monolayer that repeats only in its plane, with no symmetry and no vibrations. r²SCAN+rVV10 made 59 rough relaxations in a cell of 50 sites at one k-point, from different sites, remade bonds, random moves and net spins, and from the lowest neutral shapes among 120 relaxations in the learned potential PET-MAD and in another. r²SCAN+rVV10 relaxed the lowest few at each charge in the main cell of 162 sites at Γ, and HSE06, which has no dispersion here, relaxed the lowest few of those, and each charge's shape at the next. r²SCAN+rVV10 also tried HSE06's lowest. rev-vdW-DF2 relaxed only r²SCAN+rVV10's lowest, or failing that HSE06's. Each of these three functionals has its own lattice, which is held. Forces were brought under 0.025 eV/Å. The charges from −2 to +2 were tried. The screened hybrid is a single point on HSE06's structure. It is r²SCAN with a share of exact exchange that follows the sheet's calculated screening, from 18% at short range to 100% at long range. Spin–orbit coupling is only in the values that name it, which are single points with any moment along the normal. Each listed charge's lowest state in the main cell was tested by our DFT code's search for lower electronic states. A charged cell is corrected to a lone defect by our own form of the dielectric-slab correction (after Komsa and others, Phys. Rev. X 4, 031044), with r²SCAN+rVV10's static polarisabilities and the far atoms' potentials. The large cell has 288 sites.", "lab_check_and_known_error": "This kind missed its lab check for levels, sites and ionisation energies, and passed it for the type of doping. The levels were measured by tunnelling in Mo and W dichalcogenides on substrates, while these sheets are free, and are themselves uncertain by 0.1 to 0.35 eV. With spin–orbit shifts added, HSE06's one-electron levels missed 21 measured depths by 0.30 eV on average (14% of the gap, against a mark of 10%), mostly by being shallower, and ordered 87% of clearly different pairs rightly. Its charge transition levels missed 12 by 0.29 eV (15%), the screened hybrid's by 0.27 (14%), and both ordered only 55% rightly. HSE06 had the measured type of doping in 24 of 26 cases, and the site, shape or spin in 10 of 14, some of them measured on thicker crystals, and two hosts' ionisation energies missed by 3% on average. Before doubtful measurements were set aside those were 25 of 29, 10 of 15 and, for three hosts, 6%. No formation energy was checked against a measurement. In r²SCAN+rVV10, and mostly in Mo and W dichalcogenides, a cell about twice as large moved formation energies and levels by 0.02 eV on average (under 1% of the mean energy or gap), though a shallow carrier's can move by 0.2. In that functional VASP repeated 49 formation energies to 0.02 eV on average (0.7% of their mean size), and 99 levels to under 0.01 eV (0.3% of the gap). In 59 cases from across this kind, a search with three times the starts found an HSE06 state that was over 0.1 eV lower (4% of a typical gap) at 10 of 195 charges, by up to 0.85 eV, though at none in a Mo or W dichalcogenide.", "definitions": "A defect counts as named while its guests stay near their sites and no other atom leaves its own by most of a bond. Other defects of the same atoms, such as swaps, weren't searched in full. Charge transition levels are thermodynamic, between the lowest shapes and spins found at each charge, and include the weakly screened energy of charging a sheet in vacuum. Of the band gaps, only the screened hybrid's and G₀W₀'s have that energy too, so a level just beyond another method's edge (a negative depth) can be inside a free sheet's gap. The screened hybrid's depths can be a few tenths of an eV too large, as its gap is mostly wider than G₀W₀'s and lacks spin–orbit coupling. A substrate or a dielectric would narrow the gap, and make donors and acceptors shallower. A carrier spreads over the cell if its mean weight on the outer half of the atoms is over 60% of that on all. A charge that is only such a carrier isn't counted, and a method that doesn't hold a charge has no value for its levels. A defect that is positive at mid-gap acts as a donor, and one that is negative as an acceptor, while a neutral one may still be a deep trap. There two charges are given where a level lies within 0.1 eV, and a neutral defect's spread carrier counts as given up. The screening length is 2π times the in-plane polarisability. One-electron levels are Kohn–Sham eigenvalues above that method's valence band, aligned by the far atoms with no charge correction. They're among the ten bands on either side of the last filled one, less those that spread over the cell. Without spin or spin–orbit coupling each holds two electrons. HSE06's solid reservoirs have r²SCAN+rVV10's cells, which are scaled to its own minimum unless they hold layers, chains or molecules. In a limit that is rich in one of the host's elements, the monolayer sets the other's, and no further compound is considered. A method in which the monolayer is unstable against its elements has no such limits. Heights count from the bent sheet, and nearest atoms are in Å from the defect's middle, with z along the normal. Moments are Hirshfeld's. A small v is a vacancy.", "notes": ["The bottom of this sheet's conduction band is a weakly bound state near the vacuum level, so depths from it are less sure.", "B_N(+1) bends or strains the whole cell, so its energy depends on the cell's size.", "B_N(-1) bends or strains the whole cell, so its energy depends on the cell's size.", "At the charge +2, HSE06 didn't hold a further hole at the defect.", "In HSE06 the level to the charge -2 lies well inside the conduction band, and isn't listed."], "host_values": {"lattice_constants_Å": {"HSE06": [2.495], "r²SCAN+rVV10": [2.499], "rev-vdW-DF2": [2.509]}, "bonds_in_HSE06_Å": {"B–N": [1.44]}, "band_gap_eV": {"HSE06": 5.67, "screened hybrid": 7.72, "r²SCAN+rVV10": 5.21, "rev-vdW-DF2": 4.36, "r²SCAN+rVV10 with spin–orbit coupling": 5.21, "G₀W₀ from r²SCAN, on HSE06's structure": 7.34}, "valence_band_from_the_vacuum_eV": {"HSE06": -6.57, "screened hybrid": -7.85, "r²SCAN+rVV10": -6.04, "rev-vdW-DF2": -5.97, "r²SCAN+rVV10 with spin–orbit coupling": -6.04}, "static_screening_length_in_r²SCAN+rVV10_Å": 8.6, "formation_energy_eV_per_formula_unit": {"HSE06": -2.67, "r²SCAN+rVV10": -2.69, "rev-vdW-DF2": -2.55}}, "formation_energy_when_neutral_eV": {"caution": "Some of these results are doubtful; see the notes after them.", "from α-B and N₂ gas": {"HSE06": 7.09, "r²SCAN+rVV10": 7.26, "rev-vdW-DF2": 6.89, "r²SCAN+rVV10 in the large cell": 7.25}, "B-rich": {"HSE06": 4.42, "r²SCAN+rVV10": 4.57, "rev-vdW-DF2": 4.34}, "N-rich": {"HSE06": 9.76, "r²SCAN+rVV10": 9.95, "rev-vdW-DF2": 9.44}, "notes_on_the_results": {"caution": ["The defect bends or strains the whole cell, so its energies depend on the cell's size, and a substrate would change them."]}}, "charge_with_the_Fermi_level_at_mid_gap": {"HSE06": "0", "screened hybrid": "0", "r²SCAN+rVV10": "0", "rev-vdW-DF2": "0"}, "charges_stable_within_the_gap": {"HSE06": [0, -1], "screened hybrid": [1, 0, -1]}, "charge_transition_levels": [{"transition": "(+1/0)", "from_the_vacuum_eV": {"HSE06": -6.74, "screened hybrid": -6.81, "r²SCAN+rVV10": -6.48, "rev-vdW-DF2": -6.53, "r²SCAN+rVV10 with spin–orbit coupling": -6.48, "r²SCAN+rVV10 in the large cell": -6.48}, "above_the_valence_band_eV": {"HSE06": -0.17, "screened hybrid": 1.04, "r²SCAN+rVV10": -0.44, "rev-vdW-DF2": -0.55, "r²SCAN+rVV10 with spin–orbit coupling": -0.44, "r²SCAN+rVV10 in the large cell": -0.44}, "below_the_conduction_band_eV": {"HSE06": 5.84, "screened hybrid": 6.68, "r²SCAN+rVV10": 5.64, "rev-vdW-DF2": 4.92, "r²SCAN+rVV10 with spin–orbit coupling": 5.64, "r²SCAN+rVV10 in the large cell": 5.64}}, {"transition": "(0/-1)", "from_the_vacuum_eV": {"HSE06": -2.8, "screened hybrid": -2.92, "r²SCAN+rVV10": -2.93, "rev-vdW-DF2": -3.0, "r²SCAN+rVV10 with spin–orbit coupling": -2.93, "r²SCAN+rVV10 in the large cell": -2.93}, "above_the_valence_band_eV": {"HSE06": 3.77, "screened hybrid": 4.92, "r²SCAN+rVV10": 3.11, "rev-vdW-DF2": 2.97, "r²SCAN+rVV10 with spin–orbit coupling": 3.11, "r²SCAN+rVV10 in the large cell": 3.11}, "below_the_conduction_band_eV": {"HSE06": 1.9, "screened hybrid": 2.8, "r²SCAN+rVV10": 2.09, "rev-vdW-DF2": 1.39, "r²SCAN+rVV10 with spin–orbit coupling": 2.09, "r²SCAN+rVV10 in the large cell": 2.09}}], "agreement_of_the_methods": "HSE06, r²SCAN+rVV10 and rev-vdW-DF2 agree on the sign of the formation energy from the elements, and span 0.37 eV, or 5% of the largest. HSE06, screened hybrid, r²SCAN+rVV10 and rev-vdW-DF2 agree on its charge at mid-gap. From the vacuum, the 4 functionals' (+1/0) levels span 0.33 eV, or 6% of HSE06's gap. From the vacuum, the 4 functionals' (0/-1) levels span 0.20 eV, or 4% of HSE06's gap.", "states": [{"charge": 1, "method": "HSE06", "net_spin_μB": 1, "structure": "One B lies 0.42 Å along the normal and 0.08 Å sideways from a site of N, with 3 B at 1.60, 1.69 and 1.72 Å. The sheet bends by 0.7 Å across the cell.", "largest_moments_μB": ["B 0.34", "B 0.18", "B 0.15", "N 0.08", "N 0.07"], "Bader_charges_e": ["B -0.58"], "one_electron_levels_in_the_gap_eV": {"HSE06": ["1.43: up, empty, 79% on B, 21% on N", "5.43: up, empty, 74% on B, 26% on N", "5.53: up, empty, 78% on B, 22% on N", "5.66: up, empty, 75% on B, 25% on N", "0.85: down, empty, 79% on B, 21% on N", "1.68: down, empty, 80% on B, 20% on N", "5.46: down, empty, 73% on B, 26% on N", "5.63: down, empty, 78% on B, 22% on N"], "r²SCAN+rVV10 with spin–orbit coupling": ["0.23: empty", "0.72: empty", "0.96: empty", "4.72: empty", "4.76: empty", "4.80: empty", "4.91: empty", "4.97 (×2): empty", "5.07 (×2): empty", "5.12 (×2): empty"]}, "charge_correction_eV": 0.89, "nearest_atoms": ["B 0.00 0.00 1.07", "B 1.37 0.82 0.95", "B -0.14 -1.64 0.69", "B -1.50 0.73 0.67", "N 1.17 -2.19 0.60", "N 2.52 0.01 0.72", "N -1.32 2.14 0.58", "N 1.26 2.21 0.71", "N -2.64 -0.04 0.50", "N -1.38 -2.25 0.51", "B 2.45 -1.44 0.60", "B -0.04 2.87 0.60", "B -2.62 -1.50 0.43"]}, {"charge": 0, "method": "HSE06", "net_spin_μB": 0, "structure": "One B lies 0.49 Å along the normal from a site of N, with 3 B at 1.63 Å. The sheet bends by 0.8 Å across the cell.", "Bader_charges_e": ["B +0.18"], "one_electron_levels_in_the_gap_eV": {"HSE06": ["0.24 (×2): filled, 77% on B, 23% on N", "3.08: empty, 84% on B, 16% on N"], "r²SCAN+rVV10 with spin–orbit coupling": ["0.41 (×4): filled", "2.22 (×2): empty"]}, "nearest_atoms": ["B 0.00 0.00 1.27", "B 0.00 -1.60 0.96", "B -1.38 0.80 0.95", "B 1.38 0.80 0.96", "N -1.30 2.21 0.70", "N 1.30 2.21 0.70", "N 1.27 -2.23 0.70", "N 2.56 0.02 0.70", "N -2.56 0.02 0.70", "N -1.27 -2.23 0.70", "B 2.51 -1.45 0.64", "B 0.00 2.89 0.64", "B -2.50 -1.45 0.64"]}, {"charge": -1, "method": "HSE06", "net_spin_μB": 1, "structure": "One B lies 0.70 Å along the normal from a site of N, with 3 B at 1.61 Å. The sheet bends by 0.8 Å across the cell.", "largest_moments_μB": ["B 0.42", "B 0.12", "B 0.12", "B 0.12"], "Bader_charges_e": ["B +0.89"], "one_electron_levels_in_the_gap_eV": {"HSE06": ["0.48: up, filled, 85% on N, 15% on B", "1.79 (×2): up, filled, 81% on B, 19% on N", "3.14: up, filled, 85% on B, 15% on N", "0.00 (×2): down, filled, 80% on N, 20% on B", "0.50: down, filled, 85% on N, 15% on B", "1.99 (×2): down, filled, 82% on B, 18% on N", "4.94: down, empty, 87% on B, 13% on N"], "r²SCAN+rVV10 with spin–orbit coupling": ["0.03 (×2): filled", "0.49 (×2): filled", "1.88 (×2): filled", "2.06 (×2): filled", "2.74: filled", "4.10: empty"]}, "charge_correction_eV": 0.92, "nearest_atoms": ["B 0.00 0.00 1.48", "B 0.00 -1.54 1.00", "B -1.33 0.77 1.00", "B 1.33 0.77 1.00", "N -2.55 0.01 0.67", "N -1.26 -2.21 0.67", "N -1.28 2.20 0.67", "N 1.26 -2.21 0.67", "N 2.55 0.01 0.67", "N 1.28 2.20 0.67", "B 0.00 2.88 0.60", "B -2.49 -1.44 0.60", "B 2.49 -1.44 0.60"]}], "run_times": ["r²SCAN+rVV10 single point in our DFT code (50 atoms): 9 s on 4 vCPUs (AMD EPYC).", "r²SCAN+rVV10 rough relaxations of the search, up to eight in turn, in our DFT code, 15 runs (50 atoms): 23 to 1,029 s each on 4 vCPUs (AMD EPYC).", "relaxations with a learned potential, and not DFT (50 atoms): 8 s on one shared H100.", "relaxations with the learned potential PET-MAD, and not DFT (50 atoms): 127 s on 16 vCPUs (AMD EPYC).", "r²SCAN+rVV10 single point in our DFT code, 6 runs (162 atoms): 26 to 301 s each on 16 vCPUs (AMD EPYC).", "r²SCAN+rVV10 relaxation in our DFT code, 9 runs (162 atoms): 73 to 723 s each on 16 vCPUs (AMD EPYC).", "HSE06 single point in our DFT code (162 atoms): 16 s on one H200.", "HSE06 relaxation in our DFT code, 4 runs (162 atoms): 115 to 1,080 s each on 16 vCPUs (AMD EPYC).", "HSE06 relaxation in our DFT code (162 atoms): 27 s on one H200.", "HSE06 search for a lower electronic state in our DFT code, 4 runs (162 atoms): 633 to 1,972 s each on 16 vCPUs (AMD EPYC).", "r²SCAN+rVV10 search for a lower electronic state in our DFT code, 4 runs (162 atoms): 102 to 234 s each on 16 vCPUs (AMD EPYC, Intel Xeon).", "screened hybrid single point in our DFT code (162 atoms): 33 s on one H200.", "screened hybrid single point with a search for a lower electronic state in our DFT code, 4 runs (162 atoms): 760 to 2,147 s each on 16 vCPUs (AMD EPYC).", "rev-vdW-DF2 single point in our DFT code (162 atoms): 27 s on 16 vCPUs (AMD EPYC).", "rev-vdW-DF2 relaxation with a search for a lower electronic state in our DFT code, 4 runs (162 atoms): 56 to 425 s each on 16 vCPUs (AMD EPYC).", "r²SCAN+rVV10 spin–orbit single point in our DFT code (162 atoms): 14 s on one H200.", "r²SCAN+rVV10 spin–orbit single point with a search for a lower electronic state in our DFT code, 4 runs (162 atoms): 42 to 326 s each on 32 vCPUs (AMD EPYC).", "r²SCAN+rVV10 single point in our DFT code (288 atoms): 11 s on one H200.", "r²SCAN+rVV10 relaxation in our DFT code, 4 runs (288 atoms): 57 to 855 s each on 32 vCPUs (AMD EPYC)."]}